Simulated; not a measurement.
{"formula": "V4O5(AsO4)2", "space_group": "P1", "property": "band gap", "method": {"name": "HSE06, without phonons or spin–orbit coupling", "program": "dft", "known_error": "In our tests on seven magnetic oxides of Ti or V, HSE06's gap was 0.9 to 2.2 eV wider than the measured one."}, "notes": ["Whether the gap is direct is judged in the zone of the magnetic cell, which is twice as large as the crystal's primitive cell and folds its bands.", "Excitations within a partly filled d shell can absorb light far below this gap.", "The remaining notes are on the crystal's structure and ground state.", "r²SCAN can choose the wrong magnetic order, or give one to a crystal that really has none."], "caution": "The crystal's structure or ground state is in some doubt; see the notes after the results.", "values": {"band_gap_eV": 2.82, "gap_type": "indirect, but nearly direct", "least_direct_gap_eV": 2.83, "sizes_of_the_largest_moments_within_atomic_spheres_μB": {"V": 0.8, "O": 0.12}}, "structure": {"cell": {"a": 4.938, "b": 4.955, "c": 8.803, "alpha": 79.54, "beta": 89.58, "gamma": 80.66}, "sites": [["V", "1a", 0, 0, 0], ["V", "1a", 0.1971, 0.1664, 0.3865], ["V", "1a", 0.4942, 0.2846, 0.7416], ["V", "1a", 0.7703, 0.8267, 0.3251], ["As", "1a", 0.5175, 0.4963, 0.0959], ["As", "1a", 0.952, 0.7339, 0.685], ["O", "1a", 0.0302, 0.039, 0.2126], ["O", "1a", 0.1922, 0.619, 0.0416], ["O", "1a", 0.2384, 0.1371, 0.895], ["O", "1a", 0.2866, 0.6481, 0.7305], ["O", "1a", 0.3799, 0.2028, 0.5835], ["O", "1a", 0.4669, 0.8062, 0.4063], ["O", "1a", 0.5186, 0.266, 0.2646], ["O", "1a", 0.6775, 0.7675, 0.1193], ["O", "1a", 0.6867, 0.326, 0.9636], ["O", "1a", 0.7923, 0.9296, 0.8109], ["O", "1a", 0.8051, 0.4628, 0.6663], ["O", "1a", 0.9364, 0.9455, 0.5045], ["O", "1a", 0.9975, 0.4849, 0.3652]], "relaxed_in": "r²SCAN", "starting_structure": "a calculated one from the Materials Project"}, "ground_state": {"method": "r²SCAN", "program": "dft", "energy_above_hull_meV_per_atom": 22, "band_gap_eV": 0.77, "magnetic_order": "antiferromagnetic", "kind_of_order_is_decided_in_this_method": false}, "notes_on_the_results": {"notes": ["The remaining notes are on the crystal's structure and ground state.", "The magnetic order is undecided, since the lowest states are too close to rank with confidence.", "The gap depends on the order: in r²SCAN and on the same k-points, another state, with a net moment of 4.0 μB per formula unit, has a gap that is 0.09 eV narrower."]}, "run_times": {"this_property": ["HSE06 single point with band energies (38 atoms, 24 k-points, bands at 4 k-points, spin-polarised): 97 s on 32 vCPUs (AMD EPYC)."]}}